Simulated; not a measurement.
{"formula": "LaMg4Pt2", "space_group": "P4_2/mnm", "property": "orbital make-up of the electronic states", "method": {"name": "r²SCAN, with Löwdin's projections of the states", "program": "our DFT code", "known_error": "In our tests on 61 crystals, our DFT code and VASP agreed within 0.05 eV on a centre and 1 point on a share nine times in ten, but another choice of orbitals often changes a share by 10 to 60% of itself, and typically moves a centre by 0.1 eV, or by 0.3 for an early metal's d and 0.7 for a metal's p."}, "notes": ["Our DFT code projects the states on free atoms' orbitals, made orthogonal by Löwdin's method, and our own script averages over energy, so counts and shares are approximate.", "A shell's centre is the mean energy of the middle 80% of its filled states, over all its element's atoms, and its marks are the means around their 10% and 90% points. Its count includes its share of the bonds, so a formally empty shell has one too.", "Energies are from the Fermi level, and states are counted down to −12 eV, or −17 for La 5d. A shell may have gaps between its marks, so its centre is a mean and needn't be a level. Weight in a distant band can pull a mark far out, and the centre too.", "Densities of states are of both spins, and are converged to about 5%, except beside narrow peaks and in dips. Those at the Fermi level are averaged over about 0.1 eV, so beside a steep edge they take in its tail.", "The d shell of La is wide enough to take in part of the neighbours' states, so its weight in the filled states and at the Fermi level can be too high.", "The f shell of La is empty in the free atom, so its count is mixed in from other states, and its weight in the filled states and at the Fermi level depends much on the projection.", "These states are calculated without spin–orbit coupling, which would split Pt 5d."], "caution": "Some of these results are doubtful; see the notes after them.", "structure": {"cell": {"a": 8.129, "c": 4.43}, "sites": [["La", "2a", 0, 0, 0], ["Mg", "8i", 0.1635, 0.5874, 0], ["Pt", "4f", 0.2698, 0.2698, 0]], "relaxed_in": "r²SCAN", "starting_structure": "a calculated one from the Alexandria database"}, "values": {"filled_shells": {"La 5d": {"electrons_per_atom": 2.4, "centre_eV": -2.43, "lower_mark_eV": -4.7, "upper_mark_eV": -0.2}, "La 4f": {"electrons_per_atom": 0.2, "centre_eV": -2.02, "lower_mark_eV": -3.6, "upper_mark_eV": -0.2}, "Pt 5d": {"electrons_per_atom": 9.4, "centre_eV": -3.31, "lower_mark_eV": -4.0, "upper_mark_eV": -2.6}}, "states_at_the_fermi_level_per_eV_per_atom": 0.49, "mean_states_per_eV_per_atom_in_ranges_from_the_fermi_level": {"−1.5 to 0 eV": 0.4, "−0.3 to 0 eV": 0.53, "0 to 0.3 eV": 0.49, "0 to 1.5 eV": 0.53}, "shares_at_the_fermi_level_percent": {"La 5d": 36, "Pt 5d": 9, "La 4f": 3, "the rest": 53}, "states_at_the_fermi_level_per_eV_per_atom_of_its_element": {"La 5d": 1.23, "La 4f": 0.093, "Pt 5d": 0.15}}, "ground_state": {"method": "r²SCAN", "program": "our DFT code", "energy_above_hull_meV_per_atom": 11, "magnetic_order": "none"}, "notes_on_the_results": {"notes": ["Within 1.5 eV of the Fermi level the density of states, per eV and atom and averaged over about 0.1 eV, is highest (0.72) at the upper end of that range. Within 1.5 eV of the Fermi level it is lowest (0.25) at the lower end of that range.", "The rest of the states lies in shells that aren't named, such as most elements' outer s, or in no orbital, as between the atoms. At the Fermi level it is so large that the named shells are a poor description. Most metals' empty p shells aren't projected on, so their neighbours' counts and shares take in part of that weight."]}, "run_times": {"this_property": ["Our DFT code, r²SCAN single point with density of states (14 atoms, 200 k-points, 960-point k-mesh for the density of states): 25 s on 16 vCPUs (AMD EPYC)."]}}